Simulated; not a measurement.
{"formula": "SrAu6Al", "space_group": "P4/mmm", "property": "orbital make-up of the electronic states", "method": {"name": "r²SCAN, with Löwdin's projections of the states", "program": "our DFT code", "known_error": "In our tests on 61 crystals, our DFT code and VASP agreed within 0.05 eV on a centre and 1 point on a share nine times in ten, but another choice of orbitals often changes a share by 10 to 60% of itself, and typically moves a centre by 0.1 eV, or by 0.3 for an early metal's d and 0.7 for a metal's p."}, "notes": ["Our DFT code projects the states on free atoms' orbitals, made orthogonal by Löwdin's method, and our own script averages over energy, so counts and shares are approximate.", "A shell's centre is the mean energy of the middle 80% of its filled states, over all its element's atoms, and its marks are the means around their 10% and 90% points. Its count includes its share of the bonds, so a formally empty shell has one too.", "Energies are from the Fermi level, and states are counted down to −12 eV, or −17 for Al 3p. A shell may have gaps between its marks, so its centre is a mean and needn't be a level. Weight in a distant band can pull a mark far out, and the centre too.", "Densities of states are of both spins, and are converged to about 5%, except beside narrow peaks and in dips. Those at the Fermi level are averaged over about 0.1 eV, so beside a steep edge they take in its tail.", "The empty d shell of Sr is projected on for the shares, and not for the counts.", "The d shell of Sr is wide enough to take in part of the neighbours' states, so its weight at the Fermi level can be too high.", "These states are calculated without spin–orbit coupling, which would split Au 5d."], "caution": "Some of these results are doubtful; see the notes after them.", "structure": {"cell": {"a": 4.164, "c": 9.652}, "sites": [["Sr", "1a", 0, 0, 0], ["Au", "2h", 0.5, 0.5, 0.1381], ["Au", "4i", 0, 0.5, 0.3402], ["Al", "1b", 0, 0, 0.5]], "relaxed_in": "r²SCAN", "starting_structure": "a calculated one from the Alexandria database"}, "values": {"filled_shells": {"Au 5d": {"electrons_per_atom": 9.7, "centre_eV": -4.61, "lower_mark_eV": -6.2, "upper_mark_eV": -2.9}, "Al 3p": {"electrons_per_atom": 2.5, "centre_eV": -4.32, "lower_mark_eV": -7.1, "upper_mark_eV": -0.5}}, "states_at_the_fermi_level_per_eV_per_atom": 0.42, "mean_states_per_eV_per_atom_in_ranges_from_the_fermi_level": {"−1.5 to 0 eV": 0.28, "−0.3 to 0 eV": 0.39, "0 to 0.3 eV": 0.41, "0 to 1.5 eV": 0.34}, "shares_at_the_fermi_level_percent": {"Au 5d": 18, "Sr 4d": 16, "Al 3p": 16, "the rest": 50}, "states_at_the_fermi_level_per_eV_per_atom_of_its_element": {"Sr 4d": 0.54, "Au 5d": 0.1, "Al 3p": 0.53}}, "ground_state": {"method": "r²SCAN", "program": "our DFT code", "energy_above_hull_meV_per_atom": 57, "magnetic_order": "none"}, "notes_on_the_results": {"notes": ["Within 1.5 eV of the Fermi level the density of states, per eV and atom and averaged over about 0.1 eV, is highest (0.46) at +0.05 eV. Within 1.5 eV of the Fermi level it is lowest (0.22) at −1.05 eV.", "The rest of the states lies in shells that aren't named, such as most elements' outer s, or in no orbital, as between the atoms. At the Fermi level it is so large that the named shells are a poor description. Most metals' empty p shells aren't projected on, so their neighbours' counts and shares take in part of that weight."]}, "run_times": {"this_property": ["Our DFT code, r²SCAN single point with density of states, 2 runs (8 atoms, 324 k-points, 1,792-point k-mesh for the density of states): 11 to 12 s each on 16 vCPUs (AMD EPYC).", "Of these, the runs added for the analysis of the shells (methods run: r²SCAN) used 3.2 vCPU-minutes.", "Of these, the runs added for the analysis of the Fermi level (methods run: r²SCAN) used 2.9 vCPU-minutes.", "A calculation may also rest on runs that weren't added for it."]}}